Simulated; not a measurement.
{"formula": "FeMo2S4", "space_group": "C2/c", "property": "band gap and magnetic moments under pressure", "method": {"name": "r²SCAN, from cells of slightly less and more volume with the shape and atoms relaxed, at 0 K", "program": "dft", "known_error": "In our tests of r²SCAN on nine mostly stiff crystals without moments, the gap's dE/d ln V was on average 1.0 eV from the measured one and its dE/dP 7 meV per GPa, though a soft crystal's error per GPa can be many times that, and those tests say nothing of a magnet's slopes."}, "notes": ["The remaining notes are on the crystal's structure and ground state.", "r²SCAN's large moments can open a gap in a chalcogenide or pnictide of Fe, Co or Ni that is really a metal, as FeSe is, though a real gap may also be over twice as wide.", "r²SCAN can choose the wrong magnetic order, or give one to a crystal that really has none.", "r²SCAN puts the magnetic metals Cr, Fe and Co too low in energy beside many of their compounds, so this crystal's energy above the hull may be too high."], "values": {"gap_slope_with_pressure_meV_per_GPa": -10.6, "gap_slope_with_log_volume_eV": 1.04, "least_direct_gap_slope_with_log_volume_eV": 1.59, "log_moment_slope_with_log_volume": 0.37, "hydrostatic_bulk_modulus_GPa": 98.3}, "structure": {"cell": {"a": 11.9, "b": 6.557, "c": 13.024, "beta": 114.92}, "sites": [["Fe", "8f", 0.241, 0.1232, 0.2496], ["Mo", "8f", 0.0897, 0.1512, 0.9923], ["Mo", "8f", 0.0985, 0.4009, 0.4939], ["S", "8f", 0.0177, 0.1283, 0.1344], ["S", "8f", 0.0387, 0.3807, 0.6466], ["S", "8f", 0.2348, 0.133, 0.8872], ["S", "8f", 0.2471, 0.3797, 0.3948]], "relaxed_in": "r²SCAN", "starting_structure": "a measured one from the Crystallography Open Database"}, "ground_state": {"method": "r²SCAN", "program": "dft", "energy_above_hull_meV_per_atom": 69, "band_gap_eV": 0.3, "magnetic_order": "antiferromagnetic"}, "notes_on_the_results": {"notes": ["With 1% less and more volume (steps of 0.01 in ln V), and the shape and atoms relaxed, in the same magnetic order, the pressure changes by +1.01 and −0.96 GPa, which is a bulk modulus of 98.3 GPa. Each 1% of volume changes a by 0.26%, b by 0.25% and c by 0.49%, and the angles too.", "The r²SCAN gap changes by −11 meV when squeezed and by +10 meV when stretched, so dE/d ln V is 1.04 eV and dE/dP is −10.6 meV per GPa.", "The least direct gap changes by −17 meV when squeezed and by +14 meV when stretched, so its dE/d ln V is 1.59 eV and its dE/dP is −16.2 meV per GPa.", "The integral of the spin density's size, which is 0.53 μB per atom, changes by −0.39% when squeezed and by +0.36% when stretched, so d ln m/d ln V is 0.37.", "The remaining notes are on the crystal's structure and ground state.", "The crystal's relaxation began in space group Cc with 28 atoms in the primitive cell, and ended within 0.03 Å of the higher symmetry of space group C2/c."]}, "run_times": {"this_property": ["r²SCAN relaxation in a fixed cell, 7 runs (28 atoms, 100 k-points, spin-polarised): from 1.7 min (1 step) to 5.5 min (5 steps) on 16 vCPUs (AMD EPYC), summing to 27 min.", "r²SCAN single point with band energies, 3 runs (28 atoms, 100 k-points, bands at 32 k-points, spin-polarised): 80 s to 2.0 min each on 16 vCPUs (AMD EPYC), summing to 4.9 min.", "Together these used 8.6 vCPU-hours."]}}